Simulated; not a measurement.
{"step": "SiClCH3* → SiCH3* + Cl*", "face": "Ti₅Si₃(0001)", "about": "Part of a network of reactions for the thermal atomic layer deposition of Ti5Si3 on itself. The slab was cut from the crystal at rev-vdW-DF2's lattice (a = 7.444, c = 5.105 Å), and is 7.7 Å thick, with its lowest 53% of atoms held and Si and Ti outermost. In rev-vdW-DF2 it had the lowest surface energy of 13 endings of 3 low-index faces that aren't polar, each in its smallest cell, at chemical potentials midway between those of the film's equilibria with its two neighbouring solids. It's a magnet in rev-vdW-DF2, with up to 0.3 μB on an atom, and the learned potentials that proposed its structures take no spin. In rev-vdW-DF2's tests of this slab with Cl, CO and an adatom, a finer k-mesh than the energies' moved an energy of adsorption by up to 0.005 eV (0.2%), and more held layers by 0.08 eV (3.8%), where the percentages are of those energies' mean size. The moments lie in the slab's held underside, and the calculated crystal has none. They vary by a few μB a cell with the method and the k-mesh, at little cost in energy. r²SCAN+rVV10 would make the clean slab a stronger magnet, and 10 meV an atom lower than without spin, but that state isn't used.", "method": "Plane-wave PAW DFT in our DFT code. rev-vdW-DF2 made the structures and vibrations, from starts that learned potentials proposed, and r²SCAN+rVV10, optB88-vdW and RPBE are single points on those structures. optB88-vdW is close kin to rev-vdW-DF2, so their agreement shows little, and RPBE has no dispersion, so it binds large fragments too weakly. A star marks what is adsorbed. Each fragment is alone in its cell on a clean face, where a film that grows is crowded and rough. Energies are electronic, with no zero-point energy unless they say so. The slab is Ti54Si36, with its lowest 48 atoms held, in a cell of 1.44 nm² by 25 Å, with a dipole correction. Its k-mesh is 2×2 shifted for structures and 3×3 shifted for energies, which are extrapolated from a Gaussian smearing of 0.2 eV. Each energy had a search for lower electronic states. rev-vdW-DF2's also tested for a magnet, and the other methods have spin only where it found one. Wavenumbers are with the slab held still, so by the reduced mass the stretch of a bond to one of its atoms is too low, by up to about half where that atom is much the lighter. Reactants and products are each at their lowest found, and apart, from runs that aren't among those timed here. Atoms count as bonded within 1.22 times the sum of their covalent radii plus 0.1 Å, and hollows of different stacking aren't told apart.", "search": "The learned potential PET-MAD began 18 scans and 40 guesses with the bonds half made, and refined the lowest, which it also tried at 24 other places. Another learned potential climbed from 32 copies of the lowest tops. DFT tried 4 of the lowest paths, and a lower one may exist. Moves between sites and conformers are taken to be faster than the step. One calculator jumped between all these structures, which is the likely cause of any warning on its trajectory's energy.", "known_errors": ["Against 15 barriers of small molecules on Ru, Rh, Ir and NiAl, derived from measurements (three are those of functionals that match molecular beams, one of them RPBE), the mean absolute error was 0.41 eV (46% of the mean size) in rev-vdW-DF2, 0.50 (55%) in r²SCAN+rVV10, 0.35 (39%) in optB88-vdW and 0.16 (18%) in RPBE. On average rev-vdW-DF2 put the 7 from the gas 0.56 eV (77%) too low, the 5 splittings on the surface 0.29 eV (31%) too low and the 3 recombinations 0.28 eV (22%) too high. In rev-vdW-DF2, 29 differences between them of over 0.2 eV (0.87 on average) were 58% off, and 86% had the right sign. So rev-vdW-DF2 missed our pass mark (0.2 eV and 25%, with differences under 50% off and 85% right in sign). RPBE met it. Trends between faces are barely tested. No measured case had a halogen, a precursor or a large ligand, or was on Mo or a silicide.", "A random 162 steps were searched again on PET-MAD alone, about three times as hard and from another seed. In rev-vdW-DF2 its top was over 0.1 eV lower (about 14% of a typical barrier) in 24, and that much higher in 11. Only 10 of the lower ones were converged saddles that lead to the products, and those were at most 0.5 eV lower.", "As a test of the program alone, VASP made r²SCAN+rVV10 single points on the same structures for 1099 steps of smaller fragments without spin. Its barriers differed from our DFT code's by a mean 0.004 eV (0.6% of their mean size), and by at most 0.03."], "outcome": "The top is a saddle that was converged on DFT's forces, with a negative curvature along its mode. DFT relaxations from its two sides gave the structures before and after it. Those could stop at 0.05 eV/Å, so either may be a shelf and no true minimum. The saddle's mode hardly changes the reacting Si–Cl distance, so it's mainly another motion, such as a turn, a slide or an approach to the slab.", "top_above_the_reactants_eV": {"rev-vdW-DF2": 0.23, "r²SCAN+rVV10": 0.23, "optB88-vdW": 0.19, "RPBE": 0.08, "range": "0.15 eV, 82% of their mean size (0.04 eV without RPBE)"}, "reaction_energy_eV": {"rev-vdW-DF2": -1.11, "r²SCAN+rVV10": -1.16, "optB88-vdW": -1.06, "RPBE": -0.91, "range": "0.25 eV, 24% of their mean size (0.10 eV without RPBE)", "signs": "agree"}, "rates": {"about": "By transition-state theory, at kT/h over the highest in free energy of the top and the two sides, with no tunnelling, diffusion or count of equivalent paths. Where two fragments meet, a constant is per site, and is to be multiplied by both coverages. The adsorbate's atoms vibrate harmonically on a rigid slab, with imaginary modes and those under 50 cm⁻¹ raised to that, which understates the entropy of what is loosely bound.", "°C": [200, 300, 400], "forward": {"rev-vdW-DF2_zero_point_change_to_the_top_eV": -0.01, "rev-vdW-DF2_prefactor_over_the_top_at_300_°C_per_s": "2.6e+13", "log10_rate_constant_per_s": {"rev-vdW-DF2": [11.0, 11.5, 11.8], "r²SCAN+rVV10": [11.0, 11.5, 11.8], "optB88-vdW": [11.5, 11.8, 12.1], "RPBE": [12.6, 12.8, 12.9], "range": [1.6, 1.3, 1.1], "range_without_RPBE": [0.5, 0.3, 0.3]}}, "backward": {"rev-vdW-DF2_zero_point_change_to_the_top_eV": -0.01, "rev-vdW-DF2_prefactor_over_the_top_at_300_°C_per_s": "4.1e+13", "log10_rate_constant_per_s": {"rev-vdW-DF2": [-0.6, 1.9, 3.7], "r²SCAN+rVV10": [-1.2, 1.5, 3.3], "optB88-vdW": [0.4, 2.7, 4.4], "RPBE": [3.1, 5.0, 6.3], "range": [4.3, 3.5, 3.0], "range_without_RPBE": [1.6, 1.2, 1.1]}}}, "in_rev-vdW-DF2": {"apart": {"SiClCH3*": "C to 1 Ti; H to 1 Ti; Si to 3 Ti; Cl to 1 Ti", "SiCH3*": "C to 1 Ti; H to 1 Ti; Si to 1 Si and 3 Ti", "Cl*": "Cl to 3 Ti"}, "along_the_path": {"before": {"eV_against_the_top_on_the_structures_mesh": -0.22, "parting_Si5–Cl6_Å": 2.35, "bonded": "C to 1 Ti; H to 1 Ti; Si to 3 Ti; Cl to 1 Ti"}, "top": {"eV_against_the_top_on_the_structures_mesh": 0.0, "parting_Si5–Cl6_Å": 3.06, "bonded": "Si to 1 Si and 3 Ti; Cl to 1 Ti"}, "after": {"eV_against_the_top_on_the_structures_mesh": -0.03, "parting_Si5–Cl6_Å": 3.1, "bonded": "Si to 1 Si and 3 Ti; Cl to 1 Ti"}}, "at_the_top": {"bonds_to_the_slab_Å": {"Si5–Ti(s)": [2.39, 2.6, 2.87], "Si5–Si(s)": [2.62], "Cl6–Ti(s)": [2.28]}, "own_bonds_Å": {"C1–H2": 1.1, "C1–H3": 1.1, "C1–H4": 1.1, "C1–Si5": 1.9}, "bader_charge_e": -1.02, "bader_charges_e": {"C1": -0.7, "H2": 0.03, "H3": 0.04, "H4": 0.03, "Si5": 0.18, "Cl6": -0.6}, "work_function_eV": {"clean": 4.54, "with_it": 4.65}, "d_band_centre_of_the_bonded_atoms_when_clean_eV": 0.95, "moment_of_the_cell_μB": {"clean": 2.07, "with_it": 1.19}, "largest_move_of_a_slab_atom_Å": 0.41, "wavenumbers_cm-1": "37i 74 75 89 130 166 184 257 284 675 725 747 1211 1381 1397 2939 3015 3032", "structure_Å": "C1 0.00 0.00 3.20; H2 0.33 1.05 3.11; H3 -0.75 -0.05 4.00; H4 0.86 -0.62 3.47; Si5 -0.76 -0.66 1.60; Cl6 -3.22 0.96 2.43; Ti(s) -1.37 -2.13 -0.18; Ti(s) -2.86 0.70 0.20; Ti(s) 0.30 0.81 -0.26; Si(s) 1.13 -1.61 0.05"}}, "doubts": ["Some of these results are doubtful; see the notes after them."], "notes_on_the_results": {"doubts": ["SiClCH3* has no spin in r²SCAN+rVV10, which would make the slab a stronger magnet. Its energy includes rev-vdW-DF2's change with spin less the clean slab's, of -0.01 eV.", "SiClCH3* had the program's warning on its electronic state: unconfirmed state.", "SiCH3* has no spin in r²SCAN+rVV10, which would make the slab a stronger magnet. Its energy includes rev-vdW-DF2's change with spin less the clean slab's, of -0.01 eV.", "SiCH3* had the program's warning on its electronic state: unconfirmed state.", "Cl* has no spin in r²SCAN+rVV10, which would make the slab a stronger magnet. Its energy includes rev-vdW-DF2's change with spin less the clean slab's, of -0.03 eV.", "Cl* had the program's warning on its electronic state: unconfirmed state.", "The top has no spin in r²SCAN+rVV10, which would make the slab a stronger magnet. Its energy includes rev-vdW-DF2's change with spin less the clean slab's, of -0.01 eV.", "The top had the program's warning on its electronic state: unconfirmed state."]}, "run_times": ["a search for a fragment's poses with the learned potential PET-MAD (96 atoms): 1,047 s on 16 vCPUs (Intel Xeon).", "a search for a step's saddles with the learned potential PET-MAD (96 atoms): 1,044 s on 16 vCPUs (AMD EPYC).", "rev-vdW-DF2 search for a saddle and its ends in our DFT code, with the learned potential PET-MAD choosing the steps, 2 runs (96 atoms): 4,110 to 4,206 s each on 16 vCPUs (Intel Xeon).", "rev-vdW-DF2 relaxation of a slab in our DFT code (90 atoms): 360 s on 16 vCPUs (AMD EPYC).", "rev-vdW-DF2 single point on a slab in our DFT code, with a search for lower electronic states, 5 runs (90 to 96 atoms): 38 to 9,352 s each on 16 vCPUs (AMD EPYC, Intel Xeon).", "r²SCAN+rVV10 single point on a slab in our DFT code, with a search for lower electronic states, 2 runs (90 to 96 atoms): 334 to 444 s each on 16 vCPUs (Intel Xeon).", "optB88-vdW single point on a slab in our DFT code, with a search for lower electronic states, 2 runs (90 to 96 atoms): 889 to 1,920 s each on 16 vCPUs (AMD EPYC).", "RPBE single point on a slab in our DFT code, with a search for lower electronic states, 2 runs (90 to 96 atoms): 1,175 to 2,930 s each on 16 vCPUs (AMD EPYC, Intel Xeon).", "searches for saddles and their ends with a learned potential, and not DFT (96 atoms): 36 s on one shared H100.", "rev-vdW-DF2 force constants of an adsorbate by finite differences in our DFT code (96 atoms): 1,468 s on 16 vCPUs (AMD EPYC)."]}